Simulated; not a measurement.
{"formula": "Pb(OH)Cl", "space_group": "C2/m", "property": "point defect", "of": {"defect": "Cl vacancy"}, "method": {"name": "r²SCAN+rVV10 supercell at one k-point, searched from several starting structures in PBEsol, corrected for its size, and set against HSE06's band edges", "program": "VASP 6.6.1, with our DFT code for the band edges and the permittivity, and pydefect 0.10.1 for the correction", "known_error": "Seven anion vacancies' levels were 0.6 eV from measured ones on average; formation energies were 0.5 eV off for Schottky and Frenkel pairs, nearly all in halides, and a like calculation of neutral oxygen vacancies was 0.8 eV off."}, "notes": ["Charges from +3 to −1 were calculated, in a supercell of 64 atoms whose images lie 10.8 Å apart. There, at one mean-value k-point, away from Γ, VASP relaxed 15 defect structures with PBEsol, and then, with r²SCAN+rVV10, the best at each charge that the defect held. A relaxation stops, often at its first step in the second functional, once it is predicted to gain under 4 meV more in the first or 8 meV in the second, and that gain is counted. One that runs out of steps may have up to 50 meV left. The size correction (after Kumagai and Oba) uses a static permittivity of 15 to 27 by axis.", "Only the nearest neighbours are listed, so longer bonds may be left out. In such a compound of Pb, HSE06's gap may be too wide as well as too narrow, and the levels' depths err with it. The edges' error also passes into the formation energies of charged states, and of those with a shallow or localised carrier.", "The remaining notes are on the crystal's structure and ground state.", "The gap in r²SCAN+rVV10 is typically 20 to 30% too narrow, by our tests.", "With spin–orbit coupling a gap in r²SCAN+rVV10 is usually too narrow, so it needn't be nearer the real one than the gap without."], "caution": "Some of these results are doubtful; see the notes after them.", "values": {"host_band_gap_eV": 3.78, "stable_charges": [1, 0, -1], "transition_levels": [{"charges": "+1/0", "above_valence_band_eV": 2.86, "below_conduction_band_eV": 0.92, "kind": "electron localised at the defect"}, {"charges": "0/-1", "above_valence_band_eV": null, "below_conduction_band_eV": null}], "formation_energy_with_fermi_level_at_valence_band_top_eV": {"+1": -1.35, "0": 1.5, "-1": 5.04}, "formation_energy_with_fermi_level_in_mid_gap_eV": 0.54, "growth_for_these_energies": {"favours_the_defect": "most", "chemical_potentials_from_elements_at_0_K_eV": {"Cl": -2.02}, "in_equilibrium_with": ["H₂ gas at 1000 K and 1 bar", "solid Pb₃O₂(OH)Cl from the Materials Project"]}, "opposite_growth": {"chemical_potentials_from_elements_at_0_K_eV": {"Cl": -1.22}, "in_equilibrium_with": ["O₂ gas at 1000 K and 1 bar", "solid H₂O from the Materials Project", "solid PbCl₂ from the Materials Project"], "adds_to_formation_energy_eV": 0.81}, "unpaired_electrons": {"+1": 0, "0": 1, "-1": 0}, "capture_of_a_carrier": {"charge_before": 0, "captures": "hole", "zero_phonon_line_eV": 2.86, "relaxation_energy_eV": 1.12, "mean_phonon_energy_meV": 30, "huang_rhys_factor": null, "classical_barrier_to_nonradiative_capture_eV": 0.68, "emission_peak_if_radiative_eV": 1.74, "emission_width_at_300_K_eV": 0.6}}, "structure": {"cell": {"a": 10.811, "b": 3.996, "c": 7.202, "beta": 117.46}, "sites": [["Pb", "4i", 0.1716, 0, 0.2379], ["O", "4i", 0.2002, 0, 0.5875], ["H", "4i", 0.1177, 0, 0.6078], ["Cl", "4i", 0.4334, 0, 0.1928]], "relaxed_in": "r²SCAN+rVV10", "starting_structure": "a measured one from the Crystallography Open Database"}, "ground_state": {"method": "r²SCAN+rVV10", "program": "our DFT code", "energy_above_hull_meV_per_atom": 0, "magnetic_order": "none"}, "repeats": [{"of": "the study of a defect", "report": ["Where the record gives no value, any figure that this repeat has for it isn't a value either.", "With r²SCAN+rVV10, our DFT code recomputed the charge states that are stable or nearly so, on VASP's structures, with its own PAW files and elemental energies. The conditions of growth, the permittivity and HSE06's shift of the band edges weren't recomputed. Our DFT code's orbitals weren't examined, so VASP's runs decide which states count, and which of them move with a band edge. VASP's values are in brackets. Counting from the valence-band top, it has (+1/0) at 2.87 eV (2.86 eV); (0/−1) unsettled at 3.55 eV (unsettled at 3.54 eV). The defect's formation energy in mid-gap is 0.56 eV (0.54 eV), and its emission peaks at 1.75 eV (1.74 eV). The band is 0.60 eV wide (0.60 eV) at 300 K, but that keeps the phonons' energy from VASP's forces. The light is that of the transition that was picked from VASP's levels, and its relaxation is 1.12 eV (1.12 eV).", "The repeat doesn't remove any doubt that the notes give."], "run_times": {"this_calculation": ["Our DFT code, r²SCAN+rVV10 single point, 4 runs (1 k-point): from 28 s (63 atoms, charged cell) to 31 s (64 atoms) on 4 vCPUs (Intel Xeon), summing to 1.9 min.", "pydefect, finite-size charge corrections, 3 runs: 2 to 3 s each on 4 vCPUs (Intel Xeon), summing to 7 s.", "Our DFT code, r²SCAN+rVV10 single point with band energies, 3 runs (8 atoms, 144 k-points): from 9 s (bands at 4 k-points) to 10 s (bands at 18 k-points) on 4 vCPUs (Intel Xeon), summing to 28 s.", "Together these used 10 vCPU-minutes."]}}], "notes_on_the_results": {"notes": ["Aligned by the mean electrostatic potential, HSE06's valence-band top lies 0.36 eV below r²SCAN+rVV10's, and its conduction-band bottom 0.17 eV above r²SCAN+rVV10's, whose gap is 3.25 eV with the supercell's settings. These values leave out spin–orbit coupling, which narrows the ground state's gap by 0.29 eV. Unless it is said below, a deep level stays put while those edges move, so its depth changes by that edge's shift.", "At the level (+1/0) the electron is localised on a single Pb (one with 2 Cl and 3 O neighbours). Its energy is taken from the orbital that it fills, in the distorted cell with that orbital empty, since r²SCAN would spread it out, and moves with the conduction-band bottom from r²SCAN to HSE06. The level (0/−1) isn't settled, since if the localised electron comes out too deep, it comes out too near the conduction band. The crossing (+1/−1) doesn't depend on that, and lies 3.20 eV above the valence-band top.", "At a charge of +1, its 2 nearest H (at first 2.66 Å away) move about 0.1 Å outwards, and its 3 nearest Pb (at first 2.99 to 3.16 Å away) move about 0.15 Å outwards. At a charge of −1, one Pb atom nearby moves 1.1 Å towards the site, and then has 3 O at 2.49 to 2.67 Å and 3 H at 3.00 to 3.03 Å, while one other Pb atom moves 1.0 Å towards the site. At a charge of 0 the defect has the localised electron. 60% of its orbital is on one Pb. The Pb's 3 bonds to O, of 2.33 to 2.44 Å, lengthen by between 0.04 and 0.23 Å, and its 2 bonds to Cl, of 3.03 Å, lengthen by 0.83 Å. The Pb moves 0.80 Å relative to those neighbours.", "At a charge of 0 the defect can capture a hole from the valence-band top, which frees 2.86 eV. The atoms then move, by 14.0 amu^½ Å in mass-weighted distance, and give 1.12 eV to phonons, so the emission peaks at 1.74 eV. Of that relaxation, 0.38 eV is the correction for the cell's size, mostly for the ions' polarisation beyond it. The motion and its forces are only those within the cell. By the forces that set off that motion, the phonons' mean energy is 30 meV, and so the Huang–Rhys factor is 37. That makes the band 0.43 eV wide at half its height in the cold, and 0.60 eV at 300 K. The two states' parabolas cross 0.68 eV up, which is the classical barrier to capture without light. Any error in HSE06's gap passes into these energies. Stiff modes rule the phonons' mean energy, and far softer ones the atoms' motion, so that Huang–Rhys factor can't be trusted. The hole is taken from its band's edge, though by this method it first traps itself in this crystal, by perhaps 0.28 eV, which would lower the zero-phonon line by as much. In our tests in GaN, this method's emission peaks were 0.15 to 0.9 eV too low.", "These numbers aren't settled, and are only for information. Counted from the valence-band top, the runs put the level (0/−1) at 3.54 eV.", "Cl₂, H₂ and O₂ are taken as no richer than at 1000 K and 1 bar, and all else is at 0 K. With the Fermi level less than 1.35 eV above the valence-band top its energy is below zero, so it would form until it had pushed the Fermi level back."]}, "run_times": {"this_property": ["Our DFT code, r²SCAN single point, 2 runs (8 atoms): 6 s (72 k-points) and 9 s (288 k-points) on 4 vCPUs (AMD EPYC).", "Our DFT code, r²SCAN single point with band energies, 3 runs (8 atoms, 72 k-points): from 7 s (bands at 29 k-points) to 11 s (bands at 150 k-points) on 4 vCPUs (AMD EPYC), summing to 25 s.", "Our DFT code, HSE06 single point with band energies (8 atoms, 36 k-points, bands at 2 k-points): 16 s on 16 vCPUs (AMD EPYC).", "Our DFT code, r²SCAN single point with band energies (8 atoms, 144 k-points, bands at 4 k-points): 9 s on 4 vCPUs (AMD EPYC).", "Our DFT code, r²SCAN DFPT Γ-point phonons, permittivity and Born charges with their ground state (8 atoms, 72 k-points, further k-points of its own for the field's response): 15 s on 16 vCPUs (AMD EPYC).", "Our DFT code, r²SCAN DFPT Γ-point phonons with their ground state (8 atoms, 288 k-points): 18 s on 16 vCPUs (AMD EPYC).", "pydefect, finite-size charge corrections, 22 runs: 2 to 9 s each on 4 vCPUs, summing to 71 s.", "Its runs, timed or not, include those on the perfect crystal, and any on an element, but not those behind its hull of competing phases."]}}